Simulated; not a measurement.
{"formula": "BeS", "space_group": "R3m", "property": "point defect", "of": {"defect": "interstitial Be"}, "method": {"name": "r²SCAN supercell at one k-point, searched from several starting structures in PBEsol, corrected for its size, and set against HSE06's band edges", "program": "VASP 6.6.1, with our DFT code for the band edges and the permittivity, and pydefect 0.10.1 for the correction", "known_error": "This sort of defect wasn't checked systematically, but donors' levels deeper than 0.1 eV were 0.4 eV from measured ones on average, and anion vacancies' 0.6 eV; formation energies were 0.5 eV off for Schottky and Frenkel pairs, nearly all in halides, and a like calculation of neutral oxygen vacancies was 0.8 eV off."}, "notes": ["Charges from +2 to 0 were calculated, in a supercell of 640 atoms whose images lie 13.8 Å apart. There, at one mean-value k-point, away from Γ, VASP relaxed nine defect structures with PBEsol, and then, with r²SCAN, the best at each charge that the defect held. A relaxation stops, often at its first step in the second functional, once it is predicted to gain under 4 meV more in the first or 8 meV in the second, and that gain is counted. One that runs out of steps may have up to 50 meV left. The size correction (after Kumagai and Oba) uses a static permittivity of 7.1.", "The remaining notes are on the crystal's structure and ground state.", "The gap in r²SCAN is typically 20 to 30% too narrow, by our tests."], "caution": "Some of these results are doubtful; see the notes after them.", "values": {"host_band_gap_eV": 4.1, "stable_charges": [2, 1, 0], "further_charges_may_be_stable": true, "transition_levels": [{"charges": "+2/+1", "above_valence_band_eV": 3.15, "below_conduction_band_eV": 0.95}, {"charges": "+1/0", "above_valence_band_eV": 3.45, "below_conduction_band_eV": 0.65}], "formation_energy_with_fermi_level_at_valence_band_top_eV": {"+2": -1.79, "+1": 1.36, "0": 4.81}, "formation_energy_with_fermi_level_in_mid_gap_eV": 2.31, "growth_for_these_energies": {"favours_the_defect": "most", "chemical_potentials_from_elements_at_0_K_eV": {"Be": 0.0}, "in_equilibrium_with": ["elemental Be"]}, "opposite_growth": {"chemical_potentials_from_elements_at_0_K_eV": {"Be": -2.44}, "in_equilibrium_with": ["elemental S"], "adds_to_formation_energy_eV": 2.44}, "unpaired_electrons": {"+2": 0, "+1": 1, "0": 0}, "capture_of_a_carrier": {"charge_before": 1, "captures": "hole", "zero_phonon_line_eV": 3.15, "relaxation_energy_eV": 1.08, "mean_phonon_energy_meV": null, "huang_rhys_factor": null, "classical_barrier_to_nonradiative_capture_eV": null, "emission_peak_if_radiative_eV": 2.07, "emission_width_at_300_K_eV": 0.63}}, "structure": {"cell": {"a": 3.442, "c": 168.76}, "sites": [["Be", "3a", 0, 0, 0], ["Be", "3a", 0, 0, 0.0334], ["Be", "3a", 0, 0, 0.0668], ["Be", "3a", 0, 0, 0.1168], ["Be", "3a", 0, 0, 0.1668], ["Be", "3a", 0, 0, 0.2167], ["Be", "3a", 0, 0, 0.2667], ["Be", "3a", 0, 0, 0.3167], ["Be", "3a", 0, 0, 0.3834], ["Be", "3a", 0, 0, 0.4335], ["Be", "3a", 0, 0, 0.4834], ["Be", "3a", 0, 0, 0.5334], ["Be", "3a", 0, 0, 0.5834], ["Be", "3a", 0, 0, 0.6334], ["Be", "3a", 0, 0, 0.6834], ["Be", "3a", 0, 0, 0.7501], ["Be", "3a", 0, 0, 0.8001], ["Be", "3a", 0, 0, 0.8501], ["Be", "3a", 0, 0, 0.9001], ["Be", "3a", 0, 0, 0.95], ["S", "3a", 0, 0, 0.0125], ["S", "3a", 0, 0, 0.0459], ["S", "3a", 0, 0, 0.0793], ["S", "3a", 0, 0, 0.1293], ["S", "3a", 0, 0, 0.1793], ["S", "3a", 0, 0, 0.2292], ["S", "3a", 0, 0, 0.2792], ["S", "3a", 0, 0, 0.3292], ["S", "3a", 0, 0, 0.396], ["S", "3a", 0, 0, 0.446], ["S", "3a", 0, 0, 0.4959], ["S", "3a", 0, 0, 0.5459], ["S", "3a", 0, 0, 0.5959], ["S", "3a", 0, 0, 0.6458], ["S", "3a", 0, 0, 0.6959], ["S", "3a", 0, 0, 0.7626], ["S", "3a", 0, 0, 0.8126], ["S", "3a", 0, 0, 0.8626], ["S", "3a", 0, 0, 0.9126], ["S", "3a", 0, 0, 0.9625]], "relaxed_in": "r²SCAN", "starting_structure": "a guess, made by putting other elements into another crystal's structure, and relaxing or resizing it with learned potentials"}, "ground_state": {"method": "r²SCAN", "program": "our DFT code", "energy_above_hull_meV_per_atom": 0, "magnetic_order": "none"}, "notes_on_the_results": {"notes": ["Aligned by the mean electrostatic potential, HSE06's valence-band top lies 0.45 eV below r²SCAN's, and its conduction-band bottom 0.04 eV above r²SCAN's, whose gap is 3.61 eV with the supercell's settings. Unless it is said below, a deep level stays put while those edges move, so its depth changes by that edge's shift.", "At a charge of +2, it has 4 S at 2.08 Å. At a charge of +1, with one unpaired electron and 56% of the atoms' spin on one Be, it has 3 S at 2.07 Å and 6 Be at 2.50 Å. At a charge of 0, it has 3 S at 2.07 Å and 6 Be at 2.23 to 2.46 Å.", "At a charge of +1 the defect can capture a hole from the valence-band top, which frees 3.15 eV. The atoms then rearrange, by 9.1 amu^½ Å in mass-weighted distance, and give 1.08 eV to phonons, so the emission peaks at 2.07 eV. An atom moves by 1.5 Å or more, so that distance is too long if a like site lies nearer. By the forces that set off that motion, the phonons' mean energy is 50 meV, and so the Huang–Rhys factor is 22. That makes the band 0.54 eV wide at half its height in the cold, and 0.63 eV at 300 K. The two states' parabolas cross 1.00 eV up, which is the classical barrier to capture without light. Any error in HSE06's gap passes into these energies. One pair of parabolas doesn't describe so long a move, so the phonons' energy, the Huang–Rhys factor and the barrier can't be trusted. In our tests in GaN, this method's emission peaks were 0.15 to 0.9 eV too low.", "No run was made at a negative charge, since the search stops where PBEsol shows no level of the defect's own for more electrons, so such a state isn't ruled out.", "With the Fermi level less than 0.90 eV above the valence-band top its energy is below zero, so it would form until it had pushed the Fermi level back.", "Each charge's spin was chosen at a k-point that splits degenerate levels, and in PBEsol unless another came close there, so a higher one may be the true one. Only its likeliest places were calculated, so a lower one may have been missed. Only the nearest neighbours are listed, so longer bonds may be left out. HSE06 often makes so wide a gap too narrow, by a few tenths of an eV or, in the widest, by over 2 eV, so levels may lie further from one edge or both than is given, and one just inside the true gap may be missed. The edges' error also passes into the formation energies of charged states, and of those with a shallow or localised carrier.", "Another form of this crystal is 1 meV per atom lower, so this one may be unstable to a distortion that this supercell can't hold."]}, "run_times": {"this_property": ["Our DFT code, r²SCAN single point (40 atoms, 49 k-points): 8 s on 16 vCPUs (Intel Xeon).", "Our DFT code, HSE06 single point with band energies (40 atoms, 49 k-points, bands at 1 k-point): 2.0 min on 32 vCPUs (Intel Xeon).", "Our DFT code, r²SCAN single point with band energies (40 atoms, 100 k-points, bands at 4 k-points): 27 s on 16 vCPUs (Intel Xeon).", "Our DFT code, r²SCAN DFPT Γ-point phonons, permittivity and Born charges with their ground state (40 atoms, 49 k-points, 240-point k-mesh for the field's response in a reduced basis): 77 min on 16 vCPUs (Intel Xeon).", "pydefect, finite-size charge corrections, 10 runs: 9 to 19 s each on 4 vCPUs, summing to 2.0 min.", "Its runs, timed or not, include those on the perfect crystal, and any on an element, but not those behind its hull of competing phases."]}}